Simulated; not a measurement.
{"formula": "GaPoCl", "space_group": "Pnnm", "property": "refractive index and optical absorption", "method": {"name": "r²SCAN with spin–orbit coupling, by independent particles, with the shift that would give HSE06's gap without the coupling, and without excitons, local fields or phonons", "program": "dft", "known_error": "In our tests it missed 15 measured gaps of compounds of Tl, Pb or Bi by 0.4 eV on average, mostly too low, and eight refractive indices were 4% too high."}, "notes": ["Each transition is smeared by 0.1 eV, which limits how well an onset is placed.", "Local fields would lower the index and the absorption most for light polarised perpendicular to its layers. In our tests on four layered semiconductors, that index less the one within the layers was 0.2 to 0.6 too high, so a large birefringence may be half the real one, and a small one many times too small or of the wrong sign.", "The remaining notes are on the crystal's structure and ground state.", "Nearly all the compounds of Po from which the hull is built are copies of like elements' compounds, so a missing competing phase is likelier than usual.", "Without spin–orbit coupling, the gap in r²SCAN+rVV10 of a compound of Pb, Bi or Po can be far wider than the real one, as it is in PbTe and Bi₂Te₃.", "With spin–orbit coupling a gap in r²SCAN+rVV10 is usually too narrow, so it needn't be nearer the real one than the gap without."], "caution": "Some of these results are doubtful; see the notes after them.", "structure": {"cell": {"a": 5.916, "b": 14.329, "c": 4.215}, "sites": [["Ga", "4g", 0.0072, 0.1879, 0], ["Po", "4g", 0.2298, 0.3536, 0], ["Cl", "4g", 0.2603, 0.0736, 0]], "relaxed_in": "r²SCAN+rVV10", "starting_structure": "a guess, made by putting other elements into another crystal's structure, with its cell estimated from like compounds, by learned potentials and a fit to DFT's volumes"}, "values": {"refractive_index_at_long_wavelengths": 2.72, "electronic_permittivity": 7.38, "refractive_index_at_589_nm": 3.24, "refractive_index_at_589_nm_by_polarisation": {"along a": 3.18, "along b": 2.69, "along c": 3.8}, "birefringence_at_long_wavelengths": 0.549, "birefringence_at_589_nm": 1.108, "abbe_number": null, "onset_of_direct_absorption_at_1_per_μm_eV": 1.62, "onset_above_band_gap_eV": 0.02, "onset_of_direct_absorption_at_10_per_μm_eV": 2.24, "direct_absorption_at_589_nm_per_μm": 7.5, "efficiency_of_an_ideal_solar_cell_0.5_μm_thick_by_direct_absorption_percent": 29.2}, "ground_state": {"method": "r²SCAN+rVV10", "program": "dft", "energy_above_hull_meV_per_atom": 0, "magnetic_order": "none"}, "notes_on_the_results": {"notes": ["Every transition is moved up by 0.34 eV, which without the coupling would make the least direct gap 2.21 eV, as in HSE06. The coupling narrows r²SCAN's least direct gap by 0.62 eV, to 1.26 eV, which the shift makes 1.60 eV. It narrows r²SCAN's band gap by 0.62 eV, and the same change turns the 2.21 eV in HSE06 into 1.60 eV.", "Some polarisation reaches 1 per μm at 1.60 eV, and at 1.94 eV all of them do, a spread of 0.34 eV. By axis, it is first reached at 1.94 eV along a, 1.87 eV along b and 1.60 eV along c.", "Up to 9 eV, the mean ε₂, smoothed by 0.1 eV, has peaks of 8.8 at 3.0 eV and 8.3 at 5.1 eV.", "Light of 589 nm lies above the direct gap, so the index there is the real part of a complex one, which we haven't tested and which can change fast with the wavelength. The mean index rises by 0.1754 from 656 to 486 nm, for an Abbe number of 12.8, which doesn't count, since the crystal absorbs at or near those wavelengths.", "Sunlight (AM1.5G) offers 25.6 mA/cm² above the band gap of 1.60 eV, of which a film 500 nm thick on a mirror, with no reflection at its front, absorbs 24.5. With only the radiative loss of a perfect absorber with that gap, a film's efficiency would be 29.2%.", "Without the coupling, by the same functional and shift, absorption would reach 1 per μm at 2.27 eV, which is 0.06 eV above its band gap of 2.21 eV; the spread between polarisations would be 0.57 eV; the index at 589 nm would be 2.96; a film's efficiency would be 16.7%."]}, "run_times": {"this_property": ["r²SCAN single point, 2 runs (12 atoms): 8 s (24 k-points) and 21 s (112 k-points) on 4 vCPUs (AMD EPYC).", "r²SCAN single point with band energies (12 atoms, 24 k-points, bands at 57 k-points): 6 s on 16 vCPUs (AMD EPYC).", "r²SCAN single point with band energies (12 atoms, 24 k-points, bands at 4 k-points): 8 s on 4 vCPUs (AMD EPYC).", "HSE06 single point with band energies (12 atoms, 24 k-points, bands at 4 k-points): 32 s on 16 vCPUs (Intel Xeon).", "r²SCAN+SOC single point with band energies (12 atoms, 24 k-points, with a search for the band edges over many further k-points): 4.1 min on 16 vCPUs (AMD EPYC).", "r²SCAN+SOC single point with independent-particle optics (12 atoms, 64 k-points, 1,728-point k-mesh for the optics, 126 empty bands): 46 min on 32 vCPUs (Intel Xeon).", "r²SCAN single point with independent-particle optics (12 atoms, 64 k-points, 1,728-point k-mesh for the optics, 63 empty bands): 1.9 min on 16 vCPUs (AMD EPYC).", "r²SCAN single point with independent-particle optics (12 atoms, 48 k-points, 63 empty bands, k·p interpolation between the k-points): 8.0 min on 4 vCPUs (AMD EPYC).", "Together these used 27 vCPU-hours."]}}